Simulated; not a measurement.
{"series": "Guests put into the same voids of amorphous Ir₄₅Ta₅₅, in which only the guest changes", "guest": "Ir", "host": "amorphous Ir₄₅Ta₅₅", "what": "One extra Ir atom, put in turn into each cell's roomiest void and the roomiest that lies 4.5 Å or more from that, and the lowest way that was found out of the place in which it comes to rest. That can be the site of a host atom, which it has pushed away. These are single hops, often uphill or with neighbours moving too, and not a path across the film.", "method": "Plane-wave PAW DFT in our DFT code, in neutral cells at the host's own lattice, with a Gaussian smearing of 0.1 eV and no vibrational terms. r²SCAN relaxed the atoms to about 0.025 eV/Å, and ran climbing-image elastic bands to 0.06, at the one k-point (¼, ¼, ¼) and without the program's default test that a top has only one unstable direction. Its energies are single points with a search for lower electronic states, on a shifted 2×2×2 mesh, with a smooth cutoff centred on 570 eV, and are extrapolated to no smearing. PBEsol and RPBE have the same structures, scaled to the host's volume in that functional, with no relaxation or search of their own, so a very low barrier can come out negative. They start from r²SCAN's state, or for a foreign guest from V to Ni afresh, with a moment on it.", "search": "The learned potential PET-MAD-S 1.6 let the guest fall, up to six times, to any lower state that it found within 2 Å or behind a barrier under 0.3 eV. It then pulled it in up to 16 directions until it rested in a well 2 Å or more away, and relaxed up to six of those paths. r²SCAN ran up to four of the lowest. From r²SCAN's start, another learned potential then made bands to up to 32 points around the guest, and r²SCAN ran up to three of the lowest. Where r²SCAN met a lower start, both searches proposed again from there, for up to six rounds in all. r²SCAN's lowest band from the last start that moves the guest 1.8 Å or more is given, with any that ends in a well preferred. In 1 of the voids a like guest's result pointed to a much lower path or site, so its path, or its whole structure with this guest in its place, was tried too, with more rounds from any lower start. ", "definitions": "The solution energy is the cell's with the guest, less the host's and that of an atom of the guest's element. Where the host relaxed to a lower state once the guest was taken out, that state is the reference (host_settled_by_eV). The barrier is the path's top over its start, and the top over the element is the sum of those two. Any settling of the glass along the path counts in its top and end. An element's reference is its crystal, relaxed in each functional: face-centred cubic Ir. A rate is (kT/h) exp(−barrier/kT), with that prefactor assumed, for a guest that is already at the start. It ignores the hop back, and so is no rate of diffusion. Neighbours lie within 0.45 Å of the sum of the two covalent radii. Charges and volumes are Bader's, and are null where the program warned of unstable basins at or beside the guest, and for Be, whose charges proved erratic. Moments are Hirshfeld's, and in a host that is otherwise no magnet a small one on the cell alone may be an artefact. atoms_near lists those within 3.6 Å of the guest, by their x, y and z from it in Å. band is at the one k-point, and gives each image's distance of the guest from its start in Å, and its energy in eV. Of the other bands, an unfinished one was usually stopped as too high, so its top is no saddle, and one to no well ends under 0.05 eV below its top. band's_warnings are the program's own codes. estimated_change_at_a_relaxed_volume_eV comes from the pressures and the bulk modulus, and isn't included in any value.", "lab_check": "This missed its check. In 16 scored cases in glasses of metals alone, the main method's mean barrier was on average 48% from the measured activation energy of diffusion (Hahn et al., 1987; Dörner and Mehrer, 1991; Sharma et al., 1994; Faupel et al., 2003; Rigoni et al., 2024), and too low in all, where our mark was 20%. So these single hops' barriers and rates shouldn't be taken for those of long-range diffusion. Changes between guests in one glass were off by a mean of 0.18 eV, or 65% of their measured size, and 8 of the 8 over 0.3 eV had the right sign. Ag's mean barrier in CuZr was 32% over a doubtful measurement that we had set aside beforehand. No solution energy was checked.", "known_errors": "Sites differ, so in nitrides and carbides a case's mean solution energy has a standard error of about 0.24 eV (34% of its typical size), and its mean barrier one of 0.23 eV (18%). In other hosts those are 0.16 eV (26%) and 0.18 eV (16%). A missed path leaves a barrier too high, and a missed site leaves a solution energy too high and usually its barrier too low. A settling of the glass that no run exposed counts as binding, and leaves a solution energy too low. The later rounds of the search lowered the first round's top by over 0.1 eV in 161 of 791 voids. In 5% of hops the motion across the top is chiefly the host's, so the barrier of the guest's own step may differ. In 15 cases, a search twice as hard from another seed moved 90 solution energies by a mean of 0.24 eV (31% of their mean size): 22 down and 14 up by over 0.1 eV, and at worst by 2.0. It moved 88 barriers by a mean of 0.29 eV (22% of their mean size): 22 down and 24 up by over 0.1 eV, and at worst by 2.5. It moved those 15 cases' mean barriers by a mean of 0.16 eV (12% of their mean size). Going from the one k-point to the mesh moved 1309 barriers of voids and vacancies by a mean of 0.05 eV (5% of their mean size), and a 3×3×3 mesh then moved 16 voids' barriers by a mean of 0.02 eV (1% of their mean size). VASP's r²SCAN, on the same structures, differed from 23 barriers by a mean of 0.005 eV (0.5% of their mean size). The test of a top's order left 13 voids' barriers unchanged, 12 of them in metallic glasses. Three more, in trial cells of nitrides, gave no comparison, as the repeat found a lower start. No larger cell was tried.", "the_host": {"cells": "3 periodic cells with no surface, chosen from four or five for a low energy and no strong Bragg peak, though so small a cell can be partly ordered or demixed. Learned potentials quenched them from the melt (NEP89, under 1 GPa, at about 40 and 100 K/ps; PET-MAD-S 1.6 at about 70 K/ps). The learned PET-MAD-S 1.6 annealed each briefly and kept whichever of 630 or more local disturbances, swaps of unlike atoms among them, lowered it, and r²SCAN relaxed it to about zero stress. Such a glass can still settle further, and a deposited film can be more porous, less pure or crystalline.", "atoms_in_a_cell": {"Ir": 45, "Ta": 55}, "in_r²SCAN_without_spin": {"density_g_cm3": 18.39, "one_cell's_rough_bulk_modulus_GPa": 260, "states_at_the_Fermi_level_per_eV_and_atom": 0.63, "mean_Bader_charges_e": {"Ir": -1.43, "Ta": 1.17}}}, "over_the_voids": {"solution_energy_eV": {"count": 6, "mean": {"r²SCAN": -0.72, "PBEsol": -0.74, "RPBE": -0.69}, "r²SCAN's_range": [-1.25, -0.21], "r²SCAN's_standard_error": 0.18, "methods'_agreement_beyond_0.05_eV": {"on_each_member's_sign": {"agree": 6, "disagree": 0}, "on_each_pair's_order": {"agree": 14, "disagree": 0, "too_close_to_tell": 1}}}, "barrier_eV": {"count": 6, "mean": {"r²SCAN": 1.48, "PBEsol": 1.5, "RPBE": 1.38}, "r²SCAN's_range": [2.03], "r²SCAN's_standard_error": 0.19, "methods'_agreement_beyond_0.05_eV": {"on_each_member's_sign": {"agree": 6, "disagree": 0}, "on_each_pair's_order": {"agree": 14, "disagree": 0, "too_close_to_tell": 1}}}, "top_over_the_element_eV": {"count": 6, "mean": {"r²SCAN": 0.77, "PBEsol": 0.76, "RPBE": 0.69}, "r²SCAN's_standard_error": 0.08, "methods'_agreement_beyond_0.05_eV": {"on_each_member's_sign": {"agree": 6, "disagree": 0}, "on_each_pair's_order": {"agree": 11, "disagree": 0, "too_close_to_tell": 4}}}}, "voids": [{"cell": 1, "took_the_site_of_a_host_atom": "Ir", "solution_energy_eV": {"r²SCAN": -0.21, "PBEsol": -0.18, "RPBE": -0.18}, "barrier_eV": {"r²SCAN": 1.09, "PBEsol": 1.06, "RPBE": 0.98}, "top_over_the_element_eV": {"r²SCAN": 0.89, "PBEsol": 0.88, "RPBE": 0.8}, "end_over_start_eV": {"r²SCAN": 0.5, "PBEsol": 0.27, "RPBE": 0.45}, "log10_of_the_hop's_rate_per_s": {"100 °C": {"r²SCAN": -1.9, "PBEsol": -1.4, "RPBE": -0.3, "spread": 1.6}, "400 °C": {"r²SCAN": 5.0, "PBEsol": 5.2, "RPBE": 5.8, "spread": 0.8}}, "in_r²SCAN": {"start's_distance_from_the_void_Å": 1.3, "at_the_start": {"neighbours": {"Ir": {"count": 2, "shortest_Å": 2.66, "mean_Å": 2.9}, "Ta": {"count": 10, "shortest_Å": 2.48, "mean_Å": 2.93}}, "charge_e": -1.61, "volume_Å³": 21.1, "moment_μB": 0.0, "atoms_near": "Ta -0.06 -0.08 2.48; Ta -0.56 -1.78 -1.83; Ir -0.54 1.89 -1.79; Ta 1.71 0.31 -2.08; Ta 2.53 0.54 1.05; Ta -1.09 2.56 0.83; Ta -2.56 0.01 -1.52; Ta -2.11 -2.15 0.71; Ta 0.65 -2.99 0.55; Ir 2.55 -1.71 -0.69; Ta 1.52 2.82 -0.28; Ta -3.13 0.56 1.21"}, "host_atoms_displaced_over_1_Å_at_the_start": {"Ir": 1}, "rise_in_the_cell's_pressure_on_insertion_GPa": 2.0, "estimated_change_at_a_relaxed_volume_eV": {"solution_energy": -0.08, "barrier": -0.04}, "at_the_top": {"neighbours": {"Ir": {"count": 3, "shortest_Å": 2.51, "mean_Å": 2.63}, "Ta": {"count": 6, "shortest_Å": 2.52, "mean_Å": 2.7}}, "charge_e": -1.38, "volume_Å³": 18.9, "moment_μB": 0.0, "atoms_near": "Ir -2.09 1.25 -0.61; Ta 1.78 1.10 1.40; Ta -1.29 0.71 2.05; Ta 0.53 0.65 -2.39; Ir 1.74 -1.68 -0.91; Ta -0.49 -2.56 0.31; Ir 1.00 -1.38 2.24; Ta -1.80 -1.26 -1.97; Ta 0.26 3.03 -0.30"}, "moving_most_across_the_top": "Ta, 2.5 Å from the guest", "at_the_end": {"neighbours": {"Ir": {"count": 4, "shortest_Å": 2.55, "mean_Å": 2.75}, "Ta": {"count": 6, "shortest_Å": 2.59, "mean_Å": 2.76}}, "charge_e": -1.25, "volume_Å³": 19.3, "moment_μB": 0.0}, "jump_Å": 2.03, "neighbours_left_behind": 5, "other_atoms_that_moved_over_1_Å": ["Ir 2.0", "Ta 1.7"], "band": [[0.0, 0.0], [0.4, 0.39], [0.9, 0.85], [1.1, 0.89], [1.4, 1.12], [1.8, 0.74], [2.0, 0.51]], "other_bands'_tops_eV": ["1.12", "2.08", "2.08", "2.72 (unfinished)", "2.75 (unfinished)"], "moved_with_spin": false, "rise_in_the_cell's_pressure_from_start_to_top_GPa": 0.47}}, {"cell": 1, "solution_energy_eV": {"r²SCAN": -0.67, "PBEsol": -0.68}, "barrier_eV": {"r²SCAN": 1.57, "PBEsol": 1.74, "RPBE": 1.49}, "top_over_the_element_eV": {"PBEsol": 1.06, "RPBE": 0.87}, "end_over_start_eV": {"r²SCAN": 0.39, "PBEsol": 0.62, "RPBE": 0.48}, "log10_of_the_hop's_rate_per_s": {"100 °C": {"r²SCAN": -8.3, "PBEsol": -10.6, "RPBE": -7.2, "spread": 3.4}, "400 °C": {"r²SCAN": 1.4, "PBEsol": 0.1, "RPBE": 2.0, "spread": 1.9}}, "in_r²SCAN": {"start's_distance_from_the_void_Å": 1.0, "at_the_start": {"neighbours": {"Ir": {"count": 4, "shortest_Å": 2.75, "mean_Å": 2.83}, "Ta": {"count": 7, "shortest_Å": 2.51, "mean_Å": 2.76}}, "charge_e": -1.31, "volume_Å³": 18.6, "moment_μB": 0.0, "atoms_near": "Ta 1.47 0.71 -1.91; Ta 0.36 0.32 2.48; Ta -2.33 -0.48 0.85; Ta 0.11 -2.47 0.76; Ir 1.14 2.46 0.46; Ir 0.23 -1.81 -2.09; Ta -1.72 0.10 -2.27; Ir -1.34 2.07 1.48; Ir -0.87 2.47 -1.33; Ta 2.84 0.62 0.71; Ir -2.14 -2.28 -1.02; Ta 2.63 -1.83 -0.87"}, "host_atoms_displaced_over_1_Å_at_the_start": {}, "rise_in_the_cell's_pressure_on_insertion_GPa": 1.73, "estimated_change_at_a_relaxed_volume_eV": {"solution_energy": -0.06, "barrier": -0.1}, "at_the_top": {"neighbours": {"Ir": {"count": 3, "shortest_Å": 2.67, "mean_Å": 2.84}, "Ta": {"count": 7, "shortest_Å": 2.5, "mean_Å": 2.76}}, "charge_e": -1.48, "volume_Å³": 19.9, "moment_μB": 0.0, "atoms_near": "Ta 1.07 2.07 -0.89; Ta 0.56 -1.26 -2.10; Ta -1.79 1.26 1.25; Ta 1.64 -1.68 1.10; Ta -2.05 -1.52 -0.51; Ir 0.54 0.49 2.56; Ir -0.90 -1.80 2.04; Ir 2.82 -0.27 -0.90; Ta -0.92 1.33 -2.78; Ta 2.70 1.43 1.40; Ir -1.07 3.29 -0.62"}, "moving_most_across_the_top": "Ta, 2.5 Å from the guest", "at_the_end": {"neighbours": {"Ir": {"count": 3, "shortest_Å": 2.73, "mean_Å": 2.75}, "Ta": {"count": 7, "shortest_Å": 2.57, "mean_Å": 2.78}}, "charge_e": -1.39, "volume_Å³": 20.1, "moment_μB": 0.0}, "jump_Å": 2.68, "neighbours_left_behind": 5, "other_atoms_that_moved_over_1_Å": ["Ta 1.8", "Ir 1.5", "Ta 1.1"], "band": [[0.0, 0.0], [0.6, 0.28], [1.2, 0.96], [1.7, 0.9], [2.2, 1.08], [2.6, 1.32], [2.6, 1.49], [2.5, 1.02], [2.6, 0.68], [2.7, 0.49], [2.7, 0.38]], "other_bands'_tops_eV": ["2.06 (unfinished)", "2.09 (unfinished)", "2.40 (unfinished)", "2.58 (unfinished)", "2.62 (unfinished)"], "moved_with_spin": false, "rise_in_the_cell's_pressure_from_start_to_top_GPa": 1.1}}, {"cell": 2, "solution_energy_eV": {"r²SCAN": -1.25, "PBEsol": -1.36, "RPBE": -1.24}, "barrier_eV": {"r²SCAN": 2.03, "PBEsol": 2.07, "RPBE": 1.87}, "top_over_the_element_eV": {"r²SCAN": 0.78, "PBEsol": 0.71, "RPBE": 0.63}, "end_over_start_eV": {"r²SCAN": 1.77, "PBEsol": 1.78, "RPBE": 1.64}, "log10_of_the_hop's_rate_per_s": {"100 °C": {"r²SCAN": -14.5, "PBEsol": -15.1, "RPBE": -12.3, "spread": 2.8}, "400 °C": {"r²SCAN": -2.1, "PBEsol": -2.4, "RPBE": -0.8, "spread": 1.6}}, "in_r²SCAN": {"start's_distance_from_the_void_Å": 0.4, "at_the_start": {"neighbours": {"Ir": {"count": 5, "shortest_Å": 2.57, "mean_Å": 2.7}, "Ta": {"count": 6, "shortest_Å": 2.52, "mean_Å": 2.8}}, "charge_e": -1.02, "volume_Å³": 18.0, "moment_μB": 0.0, "atoms_near": "Ta -0.40 -0.77 -2.37; Ir 1.51 2.07 0.08; Ta -2.12 0.42 1.51; Ir 2.50 -0.49 0.75; Ir -0.28 -1.29 2.34; Ta -0.92 2.37 -0.90; Ir -1.67 -2.15 -0.05; Ir -2.69 0.26 -0.94; Ta 0.94 -2.71 0.55; Ta 2.27 0.27 -1.82; Ta 0.92 1.00 2.77"}, "host_atoms_displaced_over_1_Å_at_the_start": {}, "rise_in_the_cell's_pressure_on_insertion_GPa": 1.67, "estimated_change_at_a_relaxed_volume_eV": {"solution_energy": -0.04, "barrier": -0.06}, "at_the_top": {"neighbours": {"Ir": {"count": 6, "shortest_Å": 2.53, "mean_Å": 2.8}, "Ta": {"count": 4, "shortest_Å": 2.52, "mean_Å": 2.65}}, "charge_e": -0.93, "volume_Å³": 18.0, "moment_μB": 0.0, "atoms_near": "Ta -1.42 0.94 -1.86; Ir 1.76 0.90 1.58; Ta 0.68 -1.81 1.78; Ta 1.57 1.70 -1.28; Ir -2.50 -0.74 0.46; Ir 0.98 -1.08 -2.32; Ir -1.21 -2.07 -1.37; Ta 2.62 -1.03 -0.21; Ir -0.92 0.03 2.81; Ir 0.27 3.09 0.57"}, "moving_most_across_the_top": "Ta, 2.6 Å from the guest", "at_the_end": {"neighbours": {"Ir": {"count": 5, "shortest_Å": 2.62, "mean_Å": 2.7}, "Ta": {"count": 6, "shortest_Å": 2.52, "mean_Å": 2.86}}, "charge_e": -0.98, "volume_Å³": 18.3, "moment_μB": 0.0}, "jump_Å": 2.19, "neighbours_left_behind": 5, "other_atoms_that_moved_over_1_Å": ["Ta 1.4"], "band": [[0.0, 0.0], [0.0, 0.1], [0.1, 0.12], [0.6, 0.75], [1.3, 1.59], [1.7, 1.97], [2.0, 1.82], [2.2, 1.77]], "other_bands'_tops_eV": ["2.49", "2.49", "3.03", "2.78 (unfinished)", "3.15 (unfinished)"], "moved_with_spin": false, "rise_in_the_cell's_pressure_from_start_to_top_GPa": 0.78}}, {"cell": 2, "took_the_site_of_a_host_atom": "Ir", "solution_energy_eV": {"r²SCAN": -1.25, "PBEsol": -1.37, "RPBE": -1.24}, "barrier_eV": {"r²SCAN": 2.01, "PBEsol": 2.07, "RPBE": 1.92}, "top_over_the_element_eV": {"r²SCAN": 0.76, "PBEsol": 0.71, "RPBE": 0.67}, "end_over_start_eV": {"r²SCAN": 1.49, "PBEsol": 1.68, "RPBE": 1.51}, "log10_of_the_hop's_rate_per_s": {"100 °C": {"r²SCAN": -14.3, "PBEsol": -15.1, "RPBE": -13.0, "spread": 2.1}, "400 °C": {"r²SCAN": -1.9, "PBEsol": -2.4, "RPBE": -1.2, "spread": 1.2}}, "in_r²SCAN": {"start's_distance_from_the_void_Å": 2.5, "at_the_start": {"neighbours": {"Ir": {"count": 3, "shortest_Å": 2.62, "mean_Å": 2.87}, "Ta": {"count": 8, "shortest_Å": 2.52, "mean_Å": 2.81}}, "charge_e": -1.57, "volume_Å³": 20.1, "moment_μB": 0.0, "atoms_near": "Ta -1.62 -0.91 1.70; Ir -0.77 0.10 -2.50; Ta 0.50 1.59 2.03; Ta 1.32 -1.49 -1.87; Ta 0.99 2.35 -0.99; Ir 0.43 -2.76 0.23; Ta -1.82 2.11 0.29; Ta 1.30 -1.32 2.13; Ta 2.91 0.42 0.54; Ir -3.15 0.11 -0.42; Ta -2.01 -2.47 -0.75; Ir 2.22 0.79 -2.68"}, "host_atoms_displaced_over_1_Å_at_the_start": {"Ir": 2}, "rise_in_the_cell's_pressure_on_insertion_GPa": 1.68, "estimated_change_at_a_relaxed_volume_eV": {"solution_energy": -0.04, "barrier": -0.08}, "at_the_top": {"neighbours": {"Ir": {"count": 2, "shortest_Å": 2.76, "mean_Å": 2.97}, "Ta": {"count": 8, "shortest_Å": 2.44, "mean_Å": 2.79}}, "charge_e": -1.72, "volume_Å³": 22.1, "moment_μB": 0.0, "atoms_near": "Ta 1.03 1.51 1.61; Ta -1.21 -1.45 -1.78; Ta -0.78 -1.06 2.32; Ta 1.97 -0.68 -1.67; Ir -0.17 0.85 -2.62; Ta -1.26 2.36 -0.75; Ta 0.81 -2.64 0.33; Ta 1.92 2.29 -1.05; Ir -1.86 -2.52 0.52; Ta -1.79 1.72 2.09"}, "moving_most_across_the_top": "the guest", "at_the_end": {"neighbours": {"Ir": {"count": 1, "shortest_Å": 2.77, "mean_Å": 2.77}, "Ta": {"count": 9, "shortest_Å": 2.46, "mean_Å": 2.83}}, "charge_e": -1.86, "volume_Å³": 22.2, "moment_μB": 0.0}, "jump_Å": 2.95, "neighbours_left_behind": 7, "other_atoms_that_moved_over_1_Å": ["Ta 1.5", "Ir 1.1"], "band": [[0.0, 0.0], [0.1, 0.06], [0.3, 0.27], [0.7, 0.54], [1.1, 0.92], [1.5, 1.44], [1.8, 1.73], [2.3, 2.04], [2.6, 1.9], [2.9, 1.65], [3.0, 1.53]], "other_bands'_tops_eV": ["2.05", "2.89 (unfinished)", "4.07 (unfinished)", "4.39 (unfinished)"], "moved_with_spin": false, "rise_in_the_cell's_pressure_from_start_to_top_GPa": 1.02}}, {"cell": 3, "took_the_site_of_a_host_atom": "Ir", "solution_energy_eV": {"r²SCAN": -0.4}, "barrier_eV": {"r²SCAN": 1.3, "PBEsol": 1.17, "RPBE": 1.16}, "top_over_the_element_eV": {"PBEsol": 0.79, "RPBE": 0.78}, "end_over_start_eV": {"r²SCAN": 0.13, "PBEsol": -0.15, "RPBE": 0.04}, "log10_of_the_hop's_rate_per_s": {"100 °C": {"r²SCAN": -4.7, "PBEsol": -2.9, "RPBE": -2.8, "spread": 1.9}, "400 °C": {"r²SCAN": 3.4, "PBEsol": 4.4, "RPBE": 4.5, "spread": 1.1}}, "in_r²SCAN": {"start's_distance_from_the_void_Å": 2.4, "at_the_start": {"neighbours": {"Ir": {"count": 5, "shortest_Å": 2.66, "mean_Å": 2.76}, "Ta": {"count": 6, "shortest_Å": 2.65, "mean_Å": 2.79}}, "charge_e": -1.11, "volume_Å³": 18.6, "moment_μB": 0.0, "atoms_near": "Ta -2.12 -0.06 -1.60; Ir 0.35 -2.55 0.66; Ta 1.01 0.64 -2.38; Ir -2.00 0.63 1.64; Ir 2.33 1.40 -0.07; Ta 0.30 2.20 1.61; Ta 1.58 -0.17 2.27; Ta 2.43 -1.35 -0.33; Ir -0.42 -1.93 -2.05; Ir -1.74 2.33 -0.38; Ta -2.21 -1.96 0.96"}, "host_atoms_displaced_over_1_Å_at_the_start": {"Ir": 2, "Ta": 1}, "rise_in_the_cell's_pressure_on_insertion_GPa": 2.15, "estimated_change_at_a_relaxed_volume_eV": {"solution_energy": -0.09, "barrier": 0.02}, "at_the_top": {"neighbours": {"Ir": {"count": 5, "shortest_Å": 2.57, "mean_Å": 2.84}, "Ta": {"count": 6, "shortest_Å": 2.55, "mean_Å": 2.78}}, "charge_e": -1.17, "volume_Å³": 18.6, "moment_μB": 0.0, "atoms_near": "Ta 0.22 1.59 1.98; Ta 1.23 -0.04 -2.25; Ir -0.51 -2.49 0.38; Ta -2.31 -0.84 -0.85; Ir 2.53 0.73 0.27; Ir -1.98 -0.11 1.87; Ta 1.28 -0.92 2.43; Ta 0.63 2.72 -0.93; Ir -0.99 1.30 -2.57; Ta 2.31 -2.07 0.01; Ir -1.82 2.63 -0.36; Ir -0.99 -2.39 -2.46"}, "moving_most_across_the_top": "Ir, 3.2 Å from the guest", "at_the_end": {"neighbours": {"Ir": {"count": 4, "shortest_Å": 2.59, "mean_Å": 2.74}, "Ta": {"count": 7, "shortest_Å": 2.52, "mean_Å": 2.92}}, "charge_e": -1.1, "volume_Å³": 19.0, "moment_μB": 0.0}, "jump_Å": 2.29, "neighbours_left_behind": 5, "other_atoms_that_moved_over_1_Å": ["Ir 2.1", "Ir 1.9", "Ta 1.1", "Ta 1.1", "Ir 1.0"], "band": [[0.0, 0.0], [0.1, 0.28], [0.4, 0.52], [0.8, 0.57], [0.9, 1.38], [1.4, 1.23], [1.9, 1.21], [2.3, 0.8], [2.3, 0.76], [2.3, 0.54], [2.3, 0.19]], "other_bands'_tops_eV": ["1.38", "2.31 (unfinished)", "2.49 (unfinished)", "2.72 (unfinished)", "3.25 (unfinished)", "1.52 (unfinished)"], "moved_with_spin": false, "rise_in_the_cell's_pressure_from_start_to_top_GPa": -0.24}}, {"cell": 3, "solution_energy_eV": {"PBEsol": -0.47, "RPBE": -0.49}, "barrier_eV": {"PBEsol": 0.87, "RPBE": 0.87}, "top_over_the_element_eV": {"PBEsol": 0.4}, "end_over_start_eV": {"PBEsol": 0.59, "RPBE": 0.59}, "log10_of_the_hop's_rate_per_s": {"100 °C": {"r²SCAN": 0.8, "PBEsol": 1.2, "RPBE": 1.2, "spread": 0.4}, "400 °C": {"r²SCAN": 6.4, "PBEsol": 6.7, "RPBE": 6.7, "spread": 0.3}}, "in_r²SCAN": {"start's_distance_from_the_void_Å": 0.2, "at_the_start": {"neighbours": {"Ir": {"count": 4, "shortest_Å": 2.54, "mean_Å": 2.64}, "Ta": {"count": 5, "shortest_Å": 2.57, "mean_Å": 2.65}}, "charge_e": -1.22, "volume_Å³": 18.2, "moment_μB": 0.0, "atoms_near": "Ir 0.84 -2.13 1.09; Ir -2.08 1.48 0.31; Ta -1.08 1.00 -2.11; Ta 0.84 2.42 -0.30; Ta 0.08 0.60 2.56; Ta 2.56 0.13 0.72; Ir -1.55 -1.98 -0.94; Ir 1.72 0.36 -2.15; Ta 0.99 -2.04 -1.64"}, "host_atoms_displaced_over_1_Å_at_the_start": {}, "rise_in_the_cell's_pressure_on_insertion_GPa": 2.26, "estimated_change_at_a_relaxed_volume_eV": {"solution_energy": -0.1, "barrier": 0.01}, "at_the_top": {"neighbours": {"Ir": {"count": 4, "shortest_Å": 2.61, "mean_Å": 2.7}, "Ta": {"count": 6, "shortest_Å": 2.5, "mean_Å": 2.84}}, "charge_e": -1.13, "volume_Å³": 19.0, "moment_μB": 0.0, "atoms_near": "Ta -1.35 1.20 1.73; Ta -0.35 -2.52 0.23; Ir -0.56 2.34 -1.01; Ta 1.69 1.37 1.46; Ir -0.04 -1.56 -2.15; Ir 2.37 -1.37 -0.20; Ir 0.95 -1.27 2.30; Ta -2.06 0.26 -1.95; Ta 0.62 1.02 -3.01; Ta -3.11 -0.84 0.52; Ta -1.57 -1.32 2.92"}, "moving_most_across_the_top": "the guest", "at_the_end": {"neighbours": {"Ir": {"count": 4, "shortest_Å": 2.6, "mean_Å": 2.69}, "Ta": {"count": 6, "shortest_Å": 2.47, "mean_Å": 2.76}}, "charge_e": -1.15, "volume_Å³": 18.3, "moment_μB": 0.0}, "jump_Å": 2.45, "neighbours_left_behind": 5, "other_atoms_that_moved_over_1_Å": [], "band": [[0.0, 0.0], [0.2, 0.16], [0.6, 0.46], [1.0, 0.44], [1.3, 0.47], [1.6, 0.72], [2.1, 0.95], [2.4, 0.82], [2.4, 0.68], [2.5, 0.63]], "other_bands'_tops_eV": ["0.95", "1.49 (unfinished)", "1.70 (unfinished)", "1.70 (unfinished)", "1.82 (unfinished)"], "moved_with_spin": false, "rise_in_the_cell's_pressure_from_start_to_top_GPa": -0.15}}], "run_times": ["a search for paths on the learned potential PET-MAD-S 1.6 (101 atoms): 3,626 s on 16 vCPUs (AMD EPYC).", "r²SCAN relaxations and elastic bands in our DFT code, for a guest in a void, 6 runs (100 to 101 atoms): 285 to 5,205 s each on 16 vCPUs (AMD EPYC).", "searches for saddles and their ends with a learned potential, and not DFT, 8 runs (101 atoms): 48 to 155 s each on one shared H100.", "r²SCAN relaxations and elastic bands in our DFT code, for a guest in a void, 8 runs (101 atoms): 73 to 140 s each on one H200.", "searches for lower electronic states, and single points in r²SCAN, PBEsol and RPBE, in our DFT code, 7 runs (100 to 101 atoms): 58 to 156 s each on one H200.", "r²SCAN relaxations and elastic bands in our DFT code, for a guest in a void, 3 runs (101 atoms): 52 to 127 s each on one H100.", "a search for paths on the learned potential PET-MAD-S 1.6, 3 runs (101 atoms): 1,877 to 3,552 s each on 4 vCPUs (AMD EPYC).", "searches for lower electronic states, and single points in r²SCAN, PBEsol and RPBE, in our DFT code, 2 runs (100 to 101 atoms): 60 to 177 s each on one H100.", "r²SCAN relaxation of an element's crystal in our DFT code (1 atoms): 9 s on 8 vCPUs (AMD EPYC).", "PBEsol relaxation of an element's crystal in our DFT code (1 atoms): 7 s on 8 vCPUs (AMD EPYC).", "RPBE relaxation of an element's crystal in our DFT code (1 atoms): 7 s on 8 vCPUs (AMD EPYC)."]}